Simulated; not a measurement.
{"formula": "Y5PdAu4", "space_group": "P4/mmm", "property": "plasma frequency and Fermi velocity", "method": {"name": "r²SCAN", "program": "The DFT code and BoltzTraP2 26.3.1", "known_error": "In our tests on 28 metals, its plasma frequencies missed the measured ones by 13% in the median and were mostly too high, most of all in the magnets Fe and FeSn, at 1.7 and 2.6 times the measured."}, "notes": ["BoltzTraP2 interpolated the bands from 255 irreducible k-points. The sums over the Fermi surface are at 300 K, without spin–orbit coupling. The plasma frequency is Drude's, unscreened. All electrons are taken to have one mean free path λ, which isn't calculated. Correlations that make electrons heavier are left out."], "values": {"plasma_frequency_eV": 4.83, "rms_fermi_velocity_1e5_m_per_s": 6.02, "resistivity_times_mean_free_path_1e-16_ohm_m2": 13.4, "lowest_plasma_frequency_eV": 3.9, "highest_plasma_frequency_eV": 5.24, "resistivity_times_mean_free_path_along_best_axis_1e-16_ohm_m2": 11.4, "resistivity_times_mean_free_path_along_worst_axis_1e-16_ohm_m2": 20.7}, "structure": {"cell": {"a": 3.563, "c": 17.9}, "sites": [["Y", "1a", 0, 0, 0], ["Y", "2g", 0, 0, 0.2016], ["Y", "2g", 0, 0, 0.4035], ["Pd", "1d", 0.5, 0.5, 0.5], ["Au", "2h", 0.5, 0.5, 0.1008], ["Au", "2h", 0.5, 0.5, 0.3035]], "relaxed_in": "r²SCAN", "starting_structure": "a calculated one from the Alexandria database"}, "ground_state": {"method": "r²SCAN", "program": "dft", "energy_above_hull_meV_per_atom": 45, "magnetic_order": "none"}, "notes_on_the_results": {"notes": ["The plasma frequency is 5.24 eV in the ab plane and 3.90 along c, with a root mean square of 4.83. On their own k-mesh, these sums have 0.56 states per eV and atom at the Fermi level.", "The resistivity times λ is 11.4 × 10⁻¹⁶ Ω m² in the ab plane and 20.7 along c, with a harmonic mean of 13.4."]}, "run_times": {"this_property": ["r²SCAN single point with band energies (10 atoms, 256 k-points, bands at 45 k-points): 20 s on 4 vCPUs (AMD EPYC).", "r²SCAN single point with band energies, 4 runs (10 atoms, 256 k-points): from 12 s (bands at 108 k-points) to 26 s (bands at 320 k-points) on 16 vCPUs (AMD EPYC), summing to 77 s.", "BoltzTraP2, band interpolation and Boltzmann transport, 3 runs (10 atoms, 9 bands): from 9 s (45 irreducible k-points) to 11 s (108 irreducible k-points) on 4 vCPUs, summing to 30 s.", "Together these used 24 vCPU-minutes."]}}